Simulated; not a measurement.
{"material": "amorphous SiO₂/largely crystalline HfO₂ with an oxide layer of 50% Ta and 50% V", "family": "dipole layers between amorphous silica and largely crystalline hafnia", "design": {"dopant": "Ta", "codopant": "V", "share": 50}, "added_cations_1e14_per_cm2": {"Ta": 3.63, "V": 3.63}, "method": "Learned potentials made this structure. NEP89 quenched the two films, and PET-MAD relaxed them, and then, with every mass set to 25 u, melted the middle of the stack at 5000 K, held it at 3200 K for 4.5 ps, cooled it to 1400 K in 9 ps and then to 100 K, and relaxed it. r²SCAN at 500 eV (PAW, Γ point, dipole correction) then relaxed it for up to 12 steps, towards 0.12 eV/Å. Atoms tagged 0 stayed where the potentials put them, and those tagged 2 moved as one body. The undoped stacks' and crystalline oxides' values were calculated beforehand in the DFT code, with the same PAW files. A threshold shift is the vacuum step of a blank, which is the same stack with a layer of HfO₂, less this stack's.", "check_against_measurements": "This method missed its check: for six elements, differences between mean shifts were 0.32 V off, where 0.25 was allowed and predicting no change gives 0.44. That supports a large change's direction, and not its size. The other quantities are unchecked. No measured shift was compared for V.", "limits": "There is no silicon channel, gate metal or fixed charge, and the layer was put at the interface by hand. The potentials have no explicit long-range electrostatics. PET-MAD's energies favour large dipoles more than r²SCAN's do, so it probably exaggerates differences between layers. The slab's free faces can set its gap. The melt's height is fixed by an assumed volume for each oxide, which the added thickness mostly repeats.", "note": "This is one small glass. Its step scatters from glass to glass by 0.6 to 1.2 V, depending on the layer, so only the mean of many is a prediction. A state's shares are as the DFT code divides it among the atoms, and another division would give other shares.", "zero_of_the_shifts": "The blank only adds HfO₂ to HfO₂, which should shift nothing, yet its vacuum step lies 0.26 ± 0.05 V from that of the stack with no layer, for an unknown cause. So the zero of these shifts is unsure by about that much, and those from the blank were mostly more negative than the measured ones.", "threshold_shift_of_all_cells_V": {"mean": -0.324, "standard_error": 0.056, "cells": 124, "mean_from_the_stack_with_no_layer": -0.07}, "r2SCAN": {"vacuum_step_hafnia_less_silica_eV": -1.304, "slab_gap_eV": 2.219, "highest_filled_state_shares": {"Si": 0.0, "O": 0.92, "Hf": 0.08, "Ta": 0.0, "V": 0.0}, "lowest_empty_state_shares": {"Si": 0.01, "O": 0.27, "Hf": 0.02, "Ta": 0.01, "V": 0.69}, "threshold_shift_V": 0.683, "largest_force_left_eV_per_angstrom": 0.119, "dopants": {"Ta": {"effective_coordination_number": 5.35, "oxygen_bond_angstrom": 1.94, "share_of_its_oxygens_on_Si": 0.38, "share_of_its_oxygens_on_Hf": 0.24}, "V": {"effective_coordination_number": 3.91, "oxygen_bond_angstrom": 1.72, "share_of_its_oxygens_on_Si": 0.19, "share_of_its_oxygens_on_Hf": 0.38}}, "Si_O_Si_bridges": 41, "oxygens_on_one_Si": 14, "O_O_bonds": 0}, "structure_from_the_learned_potentials": {"cell_angstrom": [10.5, 10.5, 30.0], "elements": "Si O O Si Si O O O O Si O O O Si O Si O Si O O O O Si O Si Si Si Si O O Si O O O Si Si Si Si O O O O Si O O O Si O O O O O O O O Si O O O O O O O O O Si O Si O Si O Si O O O Hf O O Hf O Hf Hf Hf O O Hf Hf O Hf O O O Hf O Hf O O O O O Hf Hf O O Hf O Hf O O O O O O Hf Hf O O Hf O O O O O Hf O Hf O O O Hf O Hf O O O Hf Hf O O Hf O O O O O O Ta Ta O Ta O O O O O O O O V O O O O O V O V V O Ta O O", "tags": "0111101011101010110111000111001100110100100001010011111111011110001000012122112121212112222112111121222122111121111221221211222222122112121121211111111111111111111111111111", "positions_angstrom": [[6.169, 8.598, 8.57], [9.702, 1.02, 13.092], [9.776, 3.233, 9.515], [8.774, 0.562, 11.83], [8.217, 6.303, 11.745], [3.147, 6.063, 6.811], [3.442, 5.191, 10.292], [7.966, 6.501, 6.068], [5.234, 8.408, 9.907], [6.349, 0.103, 13.174], [9.151, 6.347, 20.884], [3.481, 0.656, 8.231], [7.07, 5.61, 12.594], [1.668, 5.991, 7.501], [5.807, 9.4, 12.237], [1.436, 3.488, 6.202], [0.858, 9.113, 12.453], [2.204, 2.424, 13.176], [7.749, 8.847, 8.762], [2.036, 3.373, 17.172], [5.093, 0.637, 10.289], [1.921, 6.704, 11.841], [9.06, 3.06, 6.548], [9.16, 4.525, 7.192], [2.323, 1.757, 8.419], [9.927, 4.104, 10.831], [5.622, 4.919, 12.743], [1.99, 5.899, 10.439], [2.502, 4.258, 5.189], [5.231, 5.897, 5.411], [8.713, 7.793, 9.502], [8.872, 5.276, 10.716], [0.892, 1.212, 8.94], [1.892, 6.64, 8.981], [4.846, 9.617, 10.933], [2.046, 4.78, 16.309], [6.396, 6.218, 6.555], [10.003, 8.448, 11.892], [6.425, 4.864, 7.492], [9.197, 1.808, 7.581], [8.764, 9.47, 12.053], [5.918, 7.503, 7.411], [6.14, 3.351, 6.915], [2.119, 2.193, 6.866], [5.834, 2.175, 7.985], [3.151, 2.728, 9.594], [3.899, 4.96, 5.839], [3.281, 9.504, 11.386], [10.445, 3.09, 5.607], [4.702, 3.563, 6.166], [8.831, 4.735, 17.46], [2.93, 3.478, 12.206], [0.908, 4.711, 10.7], [9.446, 3.275, 12.119], [2.866, 9.891, 13.98], [3.741, 3.702, 10.807], [5.262, 3.886, 11.496], [9.158, 0.865, 10.273], [7.493, 2.953, 6.033], [4.541, 6.125, 12.895], [7.643, 7.334, 10.652], [10.085, 8.232, 10.268], [7.391, 3.402, 19.218], [9.209, 6.753, 8.399], [0.376, 6.528, 6.581], [5.028, 0.92, 8.649], [7.29, 1.062, 12.253], [9.854, 1.72, 9.064], [5.696, 10.062, 8.149], [9.309, 6.097, 6.951], [1.32, 4.409, 7.562], [2.216, 10.002, 12.502], [7.311, 10.183, 22.993], [2.108, 8.895, 21.05], [2.058, 2.448, 24.759], [5.562, 3.819, 23.284], [0.165, 9.247, 19.302], [7.441, 8.879, 19.12], [3.813, 6.402, 24.386], [8.925, 4.443, 14.384], [2.061, 3.818, 23.286], [7.387, 7.66, 20.655], [9.061, 9.069, 23.286], [4.204, 5.847, 19.796], [5.564, 5.257, 24.81], [7.278, 2.164, 20.786], [0.183, 7.657, 20.634], [7.31, 7.657, 22.802], [0.313, 6.404, 24.386], [0.308, 7.656, 22.802], [9.061, 7.699, 24.759], [5.509, 8.355, 21.116], [2.119, 10.137, 19.287], [5.563, 0.007, 24.809], [2.762, 6.216, 13.594], [3.854, 3.394, 19.184], [10.145, 6.901, 18.604], [4.785, 6.645, 16.269], [2.058, 7.697, 24.761], [0.65, 1.291, 18.554], [2.06, 9.068, 23.287], [7.313, 6.404, 24.385], [3.806, 7.656, 22.803], [1.886, 1.035, 20.804], [0.311, 1.155, 24.384], [0.311, 10.182, 22.996], [0.338, 2.38, 20.623], [1.824, 6.389, 20.515], [9.852, 7.331, 15.904], [9.08, 3.577, 21.176], [0.307, 2.406, 22.8], [7.018, 5.968, 19.564], [5.439, 1.324, 16.156], [5.632, 4.488, 19.258], [8.912, 4.879, 19.496], [9.061, 0.007, 24.81], [3.805, 2.406, 22.8], [2.313, 4.769, 19.43], [0.313, 4.933, 22.996], [2.062, 0.006, 24.81], [9.032, 1.166, 20.308], [5.559, 2.449, 24.755], [10.486, 1.999, 15.812], [3.704, 7.578, 20.623], [2.064, 5.256, 24.811], [3.812, 1.155, 24.384], [9.058, 2.449, 24.755], [3.812, 4.932, 22.996], [5.559, 7.698, 24.758], [9.062, 3.82, 23.284], [2.53, 7.458, 15.069], [7.312, 1.155, 24.382], [3.811, 10.182, 22.996], [5.705, 1.051, 20.78], [2.094, 3.566, 21.13], [5.561, 9.07, 23.285], [3.886, 1.94, 20.619], [7.307, 2.408, 22.799], [2.352, 0.691, 16.599], [8.831, 10.172, 18.938], [9.062, 5.257, 24.81], [9.02, 8.888, 21.191], [7.312, 4.934, 22.994], [1.9, 1.094, 12.297], [3.404, 8.368, 18.759], [7.774, 0.761, 17.46], [9.195, 5.528, 15.877], [3.893, 0.533, 15.147], [7.055, 10.186, 14.625], [9.633, 2.698, 13.974], [9.423, 7.065, 12.587], [2.958, 2.081, 14.555], [3.722, 0.652, 19.121], [0.923, 3.235, 13.72], [4.198, 9.369, 16.205], [5.737, 4.33, 17.146], [0.345, 4.019, 19.332], [1.541, 8.643, 17.145], [10.415, 8.126, 17.34], [2.958, 4.786, 14.993], [7.947, 2.151, 15.071], [5.62, 3.618, 21.136], [7.264, 6.073, 15.691], [0.545, 5.042, 15.845], [5.774, 5.294, 15.787], [9.488, 9.498, 17.114], [1.188, 1.834, 16.977], [7.105, 0.955, 15.916], [5.019, 0.887, 13.627], [3.346, 7.838, 16.766], [5.661, 4.321, 14.291], [2.496, 5.821, 17.499]]}, "structure_after_r2SCAN": {"cell_angstrom": [10.5, 10.5, 30.0], "elements": "Si O O Si Si O O O O Si O O O Si O Si O Si O O O O Si O Si Si Si Si O O Si O O O Si Si Si Si O O O O Si O O O Si O O O O O O O O Si O O O O O O O O O Si O Si O Si O Si O O O Hf O O Hf O Hf Hf Hf O O Hf Hf O Hf O O O Hf O Hf O O O O O Hf Hf O O Hf O Hf O O O O O O Hf Hf O O Hf O O O O O Hf O Hf O O O Hf O Hf O O O Hf Hf O O Hf O O O O O O Ta Ta O Ta O O O O O O O O V O O O O O V O V V O Ta O O", "tags": "0111101011101010110111000111001100110100100001010011111111011110001000012122112121212112222112111121222122111121111221221211222222122112121121211111111111111111111111111111", "positions_angstrom": [[6.169, 8.598, 8.57], [9.76, 1.072, 13.027], [9.782, 3.264, 9.433], [8.781, 0.629, 11.806], [8.373, 6.3, 11.715], [3.147, 6.063, 6.811], [3.539, 5.174, 10.222], [7.966, 6.501, 6.068], [5.267, 8.427, 9.937], [6.346, 0.262, 13.14], [9.408, 6.774, 20.567], [3.481, 0.656, 8.231], [7.254, 5.405, 12.374], [1.668, 5.991, 7.501], [5.831, 9.499, 12.269], [1.436, 3.488, 6.202], [0.879, 9.186, 12.434], [2.251, 2.5, 13.132], [7.749, 8.847, 8.762], [1.966, 3.642, 16.846], [5.095, 0.652, 10.288], [1.921, 6.656, 11.739], [9.06, 3.06, 6.548], [9.16, 4.525, 7.192], [2.323, 1.757, 8.419], [10.075, 4.093, 10.748], [5.77, 4.822, 12.527], [2.058, 5.82, 10.374], [2.502, 4.258, 5.189], [5.231, 5.897, 5.411], [8.731, 7.807, 9.494], [9.31, 5.47, 10.736], [0.892, 1.212, 8.94], [1.892, 6.64, 8.981], [4.87, 9.644, 10.953], [2.167, 5.052, 16.029], [6.396, 6.218, 6.555], [10.002, 8.538, 11.901], [6.425, 4.864, 7.492], [9.197, 1.808, 7.581], [8.748, 9.54, 12.056], [5.918, 7.503, 7.411], [6.14, 3.351, 6.915], [2.119, 2.193, 6.866], [5.834, 2.175, 7.985], [3.172, 2.713, 9.567], [3.899, 4.96, 5.839], [3.316, 9.516, 11.433], [10.445, 3.09, 5.607], [4.702, 3.563, 6.166], [9.235, 5.049, 17.059], [3.136, 3.498, 12.223], [1.128, 4.499, 10.62], [9.432, 3.227, 11.934], [2.842, 10.066, 14.002], [3.824, 3.675, 10.737], [5.389, 3.791, 11.292], [9.148, 0.867, 10.24], [7.493, 2.953, 6.033], [4.725, 6.065, 12.638], [7.692, 7.278, 10.638], [10.072, 8.303, 10.279], [7.688, 3.856, 18.86], [9.209, 6.753, 8.399], [0.376, 6.528, 6.581], [5.028, 0.92, 8.649], [7.306, 1.177, 12.203], [9.854, 1.72, 9.064], [5.696, 10.062, 8.149], [9.309, 6.097, 6.951], [1.32, 4.409, 7.562], [2.235, 10.08, 12.504], [7.593, 10.633, 22.625], [2.392, 9.34, 20.714], [2.339, 2.898, 24.391], [5.843, 4.269, 22.916], [0.547, 9.565, 18.86], [7.83, 9.176, 18.681], [4.095, 6.853, 24.018], [9.169, 4.632, 14.07], [2.343, 4.268, 22.918], [7.665, 8.062, 20.268], [9.342, 9.519, 22.918], [4.472, 6.281, 19.431], [5.846, 5.707, 24.442], [7.586, 2.609, 20.422], [0.478, 8.052, 20.272], [7.592, 8.107, 22.434], [0.595, 6.854, 24.018], [0.59, 8.106, 22.434], [9.343, 8.149, 24.391], [5.793, 8.774, 20.714], [2.444, 10.594, 18.898], [5.845, 0.458, 24.441], [2.954, 6.169, 13.38], [4.108, 3.782, 18.835], [10.359, 7.245, 18.3], [5.018, 6.724, 16.235], [2.34, 8.148, 24.393], [0.705, 1.73, 18.224], [2.342, 9.518, 22.92], [7.595, 6.854, 24.018], [4.088, 8.106, 22.435], [2.154, 1.507, 20.364], [0.593, 1.605, 24.016], [0.593, 10.632, 22.628], [0.582, 2.822, 20.283], [2.118, 6.812, 20.251], [9.698, 7.719, 15.659], [9.343, 4.032, 20.815], [0.589, 2.856, 22.432], [7.294, 6.389, 19.16], [5.509, 1.583, 16.056], [5.902, 4.904, 18.904], [9.2, 5.336, 19.125], [9.343, 0.457, 24.442], [4.086, 2.856, 22.432], [2.6, 5.189, 19.184], [0.595, 5.383, 22.629], [2.344, 0.456, 24.442], [9.32, 1.573, 20.037], [5.84, 2.899, 24.387], [10.595, 2.046, 15.534], [3.968, 8.03, 20.264], [2.346, 5.706, 24.443], [4.093, 1.605, 24.016], [9.34, 2.899, 24.387], [4.093, 5.382, 22.628], [5.841, 8.149, 24.39], [9.343, 4.27, 22.916], [3.026, 7.577, 14.672], [7.594, 1.606, 24.014], [4.092, 10.632, 22.628], [6.022, 1.506, 20.523], [2.374, 3.984, 20.816], [5.842, 9.52, 22.917], [4.193, 2.348, 20.295], [7.588, 2.858, 22.431], [2.547, 0.758, 16.729], [9.184, 10.532, 18.685], [9.344, 5.708, 24.442], [9.322, 9.352, 20.77], [7.594, 5.385, 22.626], [1.958, 1.174, 12.237], [3.489, 8.707, 18.372], [7.905, 1.088, 17.348], [9.379, 5.853, 15.465], [3.96, 0.665, 15.114], [7.085, 10.433, 14.593], [9.674, 2.805, 13.814], [9.422, 7.176, 12.654], [2.812, 2.156, 14.623], [4.151, 0.914, 18.936], [0.969, 3.391, 13.501], [4.486, 9.519, 15.975], [6.021, 4.381, 16.84], [0.63, 4.456, 19.035], [1.675, 8.594, 16.512], [10.567, 8.474, 16.982], [3.285, 4.87, 14.892], [8.009, 2.416, 14.931], [5.896, 4.072, 20.763], [7.38, 6.139, 15.297], [0.844, 5.605, 15.296], [5.905, 5.346, 15.512], [9.865, 9.998, 16.795], [1.328, 2.037, 16.657], [7.174, 1.237, 15.833], [4.997, 1.061, 13.544], [3.584, 7.961, 16.469], [5.784, 4.271, 14.084], [2.63, 6.066, 17.227]]}, "run_times": ["melt and quench of 2 cells with the learned potential PET-MAD, 64 runs (172 atoms): 1,992 to 7,139 s each on 4 vCPUs (AMD EPYC, Intel Xeon).", "r²SCAN relaxation, 128 runs (172 atoms): 123 to 1,000 s each on 16 vCPUs (AMD EPYC, Intel Xeon).", "HSE06 single point, 4 runs (172 atoms): 624 to 1,039 s each on 16 vCPUs (AMD EPYC, Intel Xeon)."]}